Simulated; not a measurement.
{"formula": "CrCoP", "space_group": "Pnma", "property": "vacancy", "of": {"defect": "Co vacancy", "charge": 0}, "method": {"name": "r²SCAN supercell, relaxed in a fixed cell", "program": "dft", "known_error": "In 25 pure metals the vacancy's energy was 0.3 eV from the measured one on average and up to 1.1 eV off; no alloy or metallic compound was checked, and of magnetic compounds only two oxides, whose O vacancies were 0.3 and 0.9 eV too high."}, "notes": ["It is in a ferrimagnetic supercell of 72 atoms that repeats every 9.5 Å.", "In the compound the chemical potential of Co is at most its element's, and wherever it is lower, the vacancy costs less by as much.", "The remaining notes are on the crystal's structure and ground state.", "r²SCAN can give a metal moments that are too large, or that the real one lacks, and can choose the wrong order.", "r²SCAN's large moments on Cr made several metals' volumes over 5% too large in our tests."], "caution": "The crystal's structure or ground state is in some doubt; see the notes after the results.", "structure": {"cell": {"a": 5.872, "b": 3.518, "c": 6.667}, "sites": [["Cr", "4c", 0.0258, 0.25, 0.1698], ["Co", "4c", 0.1441, 0.25, 0.5659], ["P", "4c", 0.2714, 0.25, 0.8757]], "relaxed_in": "r²SCAN", "starting_structure": "a calculated one from the Materials Project"}, "values": {"formation_energy_with_its_atom_put_in_its_element_eV": 0.94, "the_same_with_no_atom_moved_eV": 1.1, "element_as": "ferromagnetic fcc Co (space group Fm-3m, lower in r²SCAN than its usual form)", "change_of_net_moment_muB": -0.4}, "ground_state": {"method": "r²SCAN", "program": "dft", "energy_above_hull_meV_per_atom": 0, "magnetic_order": "ferrimagnetic", "kind_of_order_is_decided_in_this_method": false}, "notes_on_the_results": {"notes": ["A magnetic order or a slight distortion makes its Co atoms unlike, and this is the cheapest that was calculated.", "Relaxing moves the nearest atoms: 4 P by 0.05 Å inwards on average; 2 Co by under 0.01 Å.", "A learned potential (PET-OMat) gave DFT its first guesses, and found no other low minimum by pushing the atoms around this vacancy. Also relaxed: another Co, 0.03 eV higher (its largest move is Cr's 0.09 Å); a third Co, 0.12 eV higher (its largest move is Cr's 0.09 Å); a fourth Co, 0.28 eV higher (its largest move is Cr's 0.08 Å). Part of that comparison is only on the relaxation's coarser k-points.", "The remaining notes are on the crystal's structure and ground state.", "The magnetic order is undecided, since the lowest states are too close to rank with confidence.", "In its magnetic order, a distortion strains the crystal by up to 0.4% and shifts atoms by up to 0.06 Å, which is averaged out in the structure that is given."]}, "run_times": {"this_property": ["The learned potential PET-OMat, relaxations of a supercell with a vacancy (71 atoms, 4 defect positions): 34 s on 16 vCPUs (AMD EPYC).", "r²SCAN relaxation in a fixed cell, 5 runs (3×3×3 k-mesh, spin-polarised): from 7.5 min (71 atoms, 5 steps) to 10 min (71 atoms, 6 steps) on 16 vCPUs (Intel Xeon), summing to 43 min.", "r²SCAN single point, 8 runs (spin-polarised): from 89 s (71 atoms, 3×3×3 k-mesh) to 28 min (71 atoms, 180 k-points) on 16 vCPUs, summing to 81 min.", "r²SCAN single point (12 atoms, 162 k-points, spin-polarised): 91 s on 4 vCPUs (Intel Xeon).", "Together these used 33 vCPU-hours.", "Its runs, timed or not, include those on the perfect crystal, but not any shared ones behind its element's energy."]}}